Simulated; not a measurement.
{"formula": "TiMoB", "space_group": "Cmcm", "property": "relaxed structure and formation energy", "method": {"name": "r²SCAN", "program": "dft", "known_error": "On alloys and other crystals with few anions or none in our tests, it missed measured formation enthalpies by 0.05 eV per atom and volumes by 1.5% on average. Its competing phases and elements may have used one too. Put on one zero, their energies agreed within 0.13 meV per atom in nine of ten, but about one magnetic run in fifty ended in another state."}, "notes": ["A learned potential took the relaxation's first steps, and DFT finished it. No distortion of lower symmetry was looked for, except any that an order of spins or orbitals brings, so the crystal may be unstable against one.", "The hull is built from a list of measured and predicted phases of these elements, in the same method. Most of those were relaxed by a learned potential and then loosely by DFT, which in a few left the potential's cell as it was.", "In our tests the cohesive energies of 22 transition metals missed by 0.4 eV per atom on average, and a compound carries its elements' errors in proportion.", "The states at the Fermi level are averaged over about 0.1 eV.", "The formation energy is relative to ω-Ti (lower in r²SCAN than its usual form), bcc Mo and α-rhombohedral B.", "Our list of phases has no other structure of this formula, so none was compared."], "structure": {"cell": {"a": 3.202, "b": 14.773, "c": 3.083}, "sites": [["Ti", "4c", 0, 0.086, 0.25], ["Mo", "4c", 0, 0.2991, 0.25], ["B", "4c", 0, 0.4681, 0.25]], "relaxed_in": "r²SCAN", "before_relaxation": {"source": "a calculated one from the Alexandria database", "space_group": "Cmcm", "cell": {"a": 3.207, "b": 14.847, "c": 3.094}, "sites": [["Ti", "4c", 0, 0.0858, 0.25], ["Mo", "4c", 0, 0.2996, 0.25], ["B", "4c", 0, 0.4684, 0.25]]}}, "values": {"formation_energy_eV_per_atom": -0.633, "energy_above_hull_meV_per_atom": 3, "cohesive_energy_eV_per_atom": 6.13, "band_gap_eV": 0.0, "states_at_fermi_level_per_eV_per_atom": 0.47, "unenhanced_sommerfeld_coefficient_mJ_per_K2_per_mol_of_atoms": 1.12, "density_g_per_cm3": 7.04, "volume_Å3_per_atom": 12.15, "magnetic_order": "none", "dimensions_of_bonding": 3, "is_polar": false, "nearest_neighbours_Å": {"B–B": 1.81, "Ti–B": 2.36, "Mo–B": 2.5}, "neighbours": {"Ti": "6 B at 2.36 Å, 5 Mo (4 at 2.80 and 1 at 3.15 Å) and 6 Ti (2 at 2.97, 2 at 3.08 and 2 at 3.20 Å)", "Mo": "1 B at 2.50 Å, 8 Mo (4 at 2.65, 2 at 3.08 and 2 at 3.20 Å) and 5 Ti (4 at 2.80 and 1 at 3.15 Å)", "B": "2 B at 1.81 Å (117° apart), 6 Ti at 2.36 Å and 1 Mo at 2.50 Å"}, "lowest_mixture_of_other_formulas": [{"formula": "Ti3MoB4", "space_group": "Pm", "share_of_atoms": 0.667, "formation_energy_eV_per_atom": -0.884, "structure_is_from": "the Materials Project"}, {"formula": "TiMo4", "space_group": "R-3m", "share_of_atoms": 0.208, "formation_energy_eV_per_atom": -0.137, "structure_is_from": "OQMD"}, {"formula": "TiMo2", "space_group": "I4/mmm", "share_of_atoms": 0.125, "formation_energy_eV_per_atom": -0.147, "structure_is_from": "OQMD"}], "energy_above_that_mixture_meV_per_atom": 3}, "notes_on_the_results": {"notes": ["The relaxed crystal is itself among the listed phases, one from Alexandria.", "No lower state came from starting with parallel or opposed spins."]}, "run_times": {"relaxation_and_ground_state": ["The learned potential PET-MAD, first guess at the structure, which DFT may not use (6 atoms): 9 s on 4 vCPUs (Intel Xeon).", "r²SCAN single point, 7 runs (6 atoms): from 8 s (480 k-points, light settings) to 18 s (480 k-points, spin-polarised, light settings) on 4 vCPUs (AMD EPYC), summing to 87 s.", "r²SCAN single point, 4 runs (12 atoms, 240 k-points, spin-polarised, light settings): 9 to 17 s each on 16 vCPUs (AMD EPYC), summing to 46 s.", "r²SCAN relaxation (6 atoms, 560 k-points, 6 steps): 15 s on 4 vCPUs (AMD EPYC).", "r²SCAN single point with band energies (6 atoms, 640 k-points, bands at 456 k-points): 7 s on 16 vCPUs (AMD EPYC).", "Together these used 22 vCPU-minutes."]}}